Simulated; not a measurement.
{"formula": "Hf2V2Rh", "space_group": "I4/mmm", "property": "electric field gradients and quadrupole couplings", "method": {"name": "r²SCAN", "program": "dft", "known_error": "In our tests on 74 crystals, none a known magnet or with a U, 83 quadrupole couplings lay typically 10% from the measured ones, but small ones can be far off, and in four salts with nearly degenerate d orbitals Fe's Mössbauer splittings were mostly 1.6 to 3 times too large."}, "notes": ["The gradients are for atoms at rest. Vzz is the tensor's principal value of largest size. A coupling is the size of eQVzz/h, for the isotope's tabulated quadrupole moment Q (Stone, IAEA, INDC(NDS)-0833, 2021).", "Spin–orbit coupling is left out, which can move the gradients at and beside Hf. In our tests it moved some heavy elements' by next to nothing, and Bi's in Bi₂Se₃ by over half.", "The gradients are those of the magnetic state, whose order, uneven filling of the orbitals or slight distortion can give a site a gradient or an asymmetry that the structure's symmetry forbids. Where it makes a site's atoms differ, the largest is given. An NQR line leaves out the hyperfine field of that order, which would split it.", "The remaining notes are on the crystal's structure and ground state.", "r²SCAN can give a metal moments that are too large, or that the real one lacks, and can choose the wrong order."], "caution": "Some of these results are doubtful; see the notes after them.", "values": {"sites": {"Hf": {"Vzz_1e21_V_per_m2": 4.15, "asymmetry": 0.84, "isotope": "177Hf", "quadrupole_coupling_size_MHz": 338, "highest_NQR_line_MHz": 66.9}, "V": {"Vzz_1e21_V_per_m2": 3.24, "asymmetry": 0.03, "Vzz_axis": "at 60° to its shortest bond (to V)", "isotope": "51V", "quadrupole_coupling_size_MHz": 4.08, "highest_NQR_line_MHz": 0.874}, "Rh": {"Vzz_1e21_V_per_m2": -5.78, "asymmetry": 0.08}}}, "structure": {"cell": {"a": 3.236, "c": 16.034}, "sites": [["Hf", "4e", 0, 0, 0.3981], ["V", "4e", 0, 0, 0.2088], ["Rh", "2a", 0, 0, 0]], "relaxed_in": "r²SCAN", "starting_structure": "a guess, made by putting other elements into a known structure and scaling its cell"}, "ground_state": {"method": "r²SCAN", "program": "dft", "energy_above_hull_meV_per_atom": 37, "magnetic_order": "antiferromagnetic"}, "notes_on_the_results": {"notes": ["Among the atoms of V, Vzz lies along 2 different directions.", "By Löwdin's projections, V's d orbitals hold 3.95 electrons, and dxy + dx²−y² − (dxz + dyz)/2 − dz² is +0.05, with z along the axis of Vzz. These counts move charge from anions to cations, so they compare only between sites with like neighbours, and to about 0.03 electron. A positive imbalance makes Vzz more positive, but uneven p orbitals, which aren't counted, often outweigh it.", "At Hf and Rh, a coarser mesh of k-points may change the gradient by up to a quarter, or by 0.04 × 10²¹ V/m² where it is small.", "Where the asymmetry is near 1, Vzz's sign and axis say little.", "The remaining notes are on the crystal's structure and ground state.", "In its magnetic order, a distortion strains the crystal by up to 0.4% and shifts atoms by up to 0.01 Å, which is averaged out in the structure that is given."]}, "run_times": {"this_property": ["r²SCAN single point with electric field gradients, 2 runs (20 atoms, spin-polarised): 71 s (270 k-points) and 2.1 min (600 k-points) on 16 vCPUs (AMD EPYC).", "r²SCAN single point (20 atoms, 288 k-points, spin-polarised): 99 s on 16 vCPUs (AMD EPYC).", "Together these used 79 vCPU-minutes."]}}